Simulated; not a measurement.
{"formula": "Tl3BiS3", "space_group": "P2_1/m", "property": "orbital make-up of the electronic states", "method": {"name": "r²SCAN+rVV10, with Löwdin's projections of the states", "program": "our DFT code", "known_error": "In our tests on 61 crystals, our DFT code and VASP agreed within 0.05 eV on a centre and 1 point on a share nine times in ten, but another choice of orbitals often changes a share by 10 to 60% of itself, and typically moves a centre by 0.1 eV, or by 0.3 for an early metal's d and 0.7 for a metal's p."}, "notes": ["Our DFT code projects the states on free atoms' orbitals, made orthogonal by Löwdin's method, and our own script averages over energy, so counts and shares are approximate.", "A shell's centre is the mean energy of the middle 80% of its filled states, over all its element's atoms, and its marks are the means around their 10% and 90% points. Its count includes its share of the bonds, so a formally empty shell has one too.", "Energies are from the valence-band top, and states are counted down to −17 eV. A shell may have gaps between its marks, so its centre is a mean and needn't be a level. Weight in a distant band can pull a mark far out, and the centre too.", "The shares of the highest filled and the lowest empty state are means over any states that are degenerate with them. Those within 0.3 eV can differ, since a flatter band nearby can outweigh that state.", "The rest of the states lies in shells that aren't named, such as most elements' outer s, or in no orbital, as between the atoms.", "These states are calculated without spin–orbit coupling, which would split Bi 6p and Tl 6p, and could mix or swap the make-up of the band edges.", "The remaining notes are on the crystal's structure and ground state.", "The ground state's two gaps alone don't show whether spin–orbit coupling has inverted the bands.", "Without spin–orbit coupling, the gap in r²SCAN+rVV10 of a compound of Pb, Bi or Po can be far wider than the real one, as it is in PbTe and Bi₂Te₃.", "With spin–orbit coupling a gap in r²SCAN+rVV10 is usually too narrow, unless the bands are inverted, so it needn't be nearer the real one than the gap without."], "caution": "The crystal's structure or ground state is in some doubt; see the notes after the results.", "structure": {"cell": {"a": 8.456, "b": 4.102, "c": 11.733, "beta": 98.6}, "sites": [["Tl", "2e", 0.0997, 0.25, 0.3475], ["Tl", "2e", 0.1763, 0.25, 0.8557], ["Tl", "2e", 0.6724, 0.25, 0.8878], ["Bi", "2e", 0.6092, 0.25, 0.3824], ["S", "2e", 0.1634, 0.25, 0.6009], ["S", "2e", 0.5774, 0.25, 0.1442], ["S", "2e", 0.6265, 0.25, 0.6263]], "relaxed_in": "r²SCAN+rVV10", "starting_structure": "a calculated one from the Alexandria database"}, "values": {"filled_shells": {"Tl 6s": {"electrons_per_atom": 1.8, "centre_eV": -4.69, "lower_mark_eV": -6.5, "upper_mark_eV": -1.1}, "Tl 6p": {"electrons_per_atom": 1.1, "centre_eV": null, "lower_mark_eV": null, "upper_mark_eV": -1.1}, "Bi 6s": {"electrons_per_atom": 2.0, "centre_eV": -9.96, "lower_mark_eV": -13.7, "upper_mark_eV": -2.4}, "Bi 6p": {"electrons_per_atom": 2.1, "centre_eV": null, "lower_mark_eV": null, "upper_mark_eV": -2.2}, "S 3p": {"electrons_per_atom": 4.6, "centre_eV": -2.4, "lower_mark_eV": -5.6, "upper_mark_eV": -0.8}}, "shares_within_0.3_eV_of_the_valence_band_top_percent": {"S 3p": 65, "Tl 6s": 15, "Bi 6s": 9, "Tl 6p": 7, "Bi 6p": 2, "the rest": 2}, "shares_within_0.3_eV_of_the_conduction_band_bottom_percent": {"Tl 6p": 71, "Bi 6p": 5, "Tl 6s": 5, "S 3p": 4, "the rest": 14}, "shares_of_the_highest_filled_state_percent": {"S 3p": 62, "Tl 6s": 22, "Bi 6s": 9, "Tl 6p": 5, "the rest": 2}, "shares_of_the_lowest_empty_state_percent": {"Tl 6p": 71, "Tl 6s": 7, "Bi 6p": 4, "S 3p": 2, "Bi 6s": 1, "the rest": 14}}, "ground_state": {"method": "r²SCAN+rVV10", "program": "our DFT code", "energy_above_hull_meV_per_atom": 7, "magnetic_order": "none"}, "notes_on_the_results": {"notes": ["Part of Tl 6p lies far down, among the s bands, which pull its lower mark down to −12.8 eV, and can pull its centre too, which comes out at −4.12 eV, so neither is given as a value.", "Part of Bi 6p lies far down, among the s bands, which pull its lower mark down to −12.1 eV, and can pull its centre too, which comes out at −4.43 eV, so neither is given as a value.", "The remaining notes are on the crystal's structure and ground state.", "Learned potentials relaxed some other structures of this formula and put them higher, and DFT didn't calculate them, so one may still be lower."]}, "run_times": {"this_property": ["Our DFT code, r²SCAN+rVV10 single point with density of states (14 atoms, 54 k-points, 490-point k-mesh for the density of states): 67 s on 16 vCPUs (Intel Xeon)."]}}